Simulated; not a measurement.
{"film": "hydrogenated amorphous silicon carbonitride (SiCN:H) with 39% H", "gas": "HCl", "bond": "Si–CH₃", "reaction": "Si–CH₃ + HCl → Si–Cl + CH₄", "method": "Plane-wave PAW DFT in VASP 6.6.1, at Γ, in fixed periodic cells with one molecule and no spin. The learned potential PET-MAD, with D3(BJ), proposed paths from each bond's roomiest sides, chose the bonds that DFT repeats, and chose the optimiser's steps. r²SCAN+rVV10 converged every minimum and saddle on its own forces at 400 eV, and relaxed down both sides of each saddle. Vibrations, and the energies that an outcome or a doubt quotes, are also at those settings. The other energies are single points at those structures, at 600 eV and with harder PAW datasets for most non-metals, in r²SCAN+rVV10, r²SCAN, rev-vdW-DF2 and PBE0-D3(BJ), of which the last three may prefer other structures. The top and the products were also tried as a triplet and with opposed spins, in r²SCAN+rVV10.", "cells": "The film is modelled by 5 periodic cells, with no surface, which were chosen from 12 for a low energy and a wide gap. Each was built from chosen groups, with no dangling bond, by Wooten, Winer and Weaire's bond switching on our own rough springs, at a chosen 1.9 g/cm³, so its chemistry is assumed, and a deposited film has more defects. The learned potential PET-MAD-S 1.6 then relaxed each, with or without a brief anneal, and kept whichever of 50 or more local disturbances lowered it, and r²SCAN+rVV10 relaxed it to zero stress. This record uses 5 of them, with their atoms relaxed again in VASP.", "atoms_in_a_cell": {"Si": 36, "N": 22, "C": 28, "H": 54}, "check_against_measurements": "These reactions missed our check against the literature, which is thin, and covers only H₂O and H₂ at Si–O, Ge–O, Si–Si and Si–N. With zero-point energies, r²SCAN+rVV10's lowest energies of reaction were 0.5 to 1.6 eV under four measured enthalpies, in silica, a sodium silicate and amorphous silicon, with one sign right. That mean error of 1.1 eV, or 530% of their size, misses both our first mark of 35% and the looser 0.3 eV that replaced it. Looking afterwards, we found each measured value between our lowest and typical ones, so these quickly made cells' most strained bonds are probably weaker than those that such measurements see. Only two of three measured orders were right, as H₂ came out harder to free from silicon than from its nitride. Two barriers met their mark of 25% on average, which says little: H₂'s release from silicon was 36% too high, and SiO₂'s typical barrier for H₂O matched a value that a model only extrapolates from the growth of cracks.", "known_errors": "In 14 such reactions of small molecules, all four functionals put the top too low against CCSD(T), by 0.16 to 0.23 eV on average (12 to 18%). So their agreement doesn't bound the error, and a rate may be 10³ to 10⁴ times too high at 25 °C, though tunnelling would raise the true one. Their energies of reaction were 0.03 to 0.05 eV off (4 to 8%). At 26 bonds in films, none of them a sulphide or selenide, our second DFT code agreed in r²SCAN+rVV10 to about 0.01 eV (1 to 2%). So did a 2×2×2 mesh, but for In₂O₃ and silicon's Si–Si, where it was 0.05 to 0.08 eV higher (3 to 13%). The search can miss the molecule's lowest pose near a bond, which leaves a barrier too low. The rest is by the learned potential. In a cell twice as wide, tops moved by 0.05 eV on average (3%) and products by 0.08 eV (13%), mostly down. The choice of random bonds leaves a typical value unsure by about 0.2 eV (11% of a top, and 27% of an energy of reaction), and a lowest value depends on these cells' few most strained bonds. In eight cases of silicon's compounds with no metal, a search with twice the effort moved no lowest or median top or energy of reaction by over 0.07 eV (7% of their mean size).", "definitions": "The molecule H–Y splits across one of the film's bonds M–X, to give M–Y and X–H. Here M is Si, X is C, and Y is the molecule's Cl. Energies over the free gas include the strain of making room in a cell of fixed volume, which a surface would spare, and which can outweigh the bonds' own energies in a dense film or for a large molecule. The molecule reacts alone, inside the film. A second molecule, a surface, a charge or a radical can lower the barrier greatly. Other reactions, as where H goes to an atom that isn't bonded to M, weren't searched, and may be easier or end lower. These products too may lie lower once they have moved further apart. The top is the path's highest saddle, and the barrier counts from the lowest minimum found before it, which is usually the intact molecule near the bond or bound to M. Its way through the film to that minimum isn't included, and may be the slower step. The potential also proposed other forms of the molecule and of the products near the path's two ends, and the ways between those and the path weren't followed. The energy of reaction is that of the products' lowest form found, with the molecule that leaves taken to the gas. Where the film relaxed lower once the gas was taken away, energies count from that. Rates are for one bond, by harmonic transition-state theory, with no tunnelling or back reaction. Only the molecule, M, X and X's own H vibrate, none more softly than 60 cm⁻¹. A prefactor goes with the barrier as given, and so holds the zero-point term. The rate at 1 bar is the rate once there times the chance that a molecule is there, in equilibrium with an ideal gas, and free energies have each gas at 1 bar. The film needn't last at these temperatures.", "search": "The cells have 20 such bonds. The potential searched 20 at random. At the random ones it found a saddle at 12, no path at 6 and the molecule splitting at another bond first at 2. Those counts aren't DFT's.", "summary_eV": {"the lowest top over the free gas": {"r²SCAN+rVV10": 0.57, "r²SCAN": 0.84, "rev-vdW-DF2": 0.58, "PBE0-D3(BJ)": 0.67, "note": "The path's stretches weren't all joined by saddles' own descents, so it may have a further hump."}, "the barrier at the bond with the lowest top": {"r²SCAN+rVV10": 0.96, "r²SCAN": 0.96, "rev-vdW-DF2": 0.93, "PBE0-D3(BJ)": 1.06, "note": "The path's stretches weren't all joined by saddles' own descents, so it may have a further hump."}, "the lowest energy of reaction": {"r²SCAN+rVV10": -1.34, "r²SCAN": -1.35, "rev-vdW-DF2": -1.27, "PBE0-D3(BJ)": -1.3}, "a typical top over the free gas": {"r²SCAN+rVV10": 1.18, "r²SCAN": 1.46, "rev-vdW-DF2": 1.16, "PBE0-D3(BJ)": 1.26, "note": "It's over 3 bonds. The potential found a path of this reaction's own at only 12 of 20 random bonds. A doubt at one of them: The path's stretches weren't all joined by saddles' own descents, so it may have a further hump. A doubt at one of them: The path's stretches weren't all joined by saddles' own descents, so it may have a further hump. A doubt at one of them: The path's stretches weren't all joined by saddles' own descents, so it may have a further hump."}, "a typical barrier": {"r²SCAN+rVV10": 1.69, "r²SCAN": 1.7, "rev-vdW-DF2": 1.64, "PBE0-D3(BJ)": 1.79, "note": "It's over 3 bonds. The potential found a path of this reaction's own at only 12 of 20 random bonds. A doubt at one of them: The path's stretches weren't all joined by saddles' own descents, so it may have a further hump. A doubt at one of them: The path's stretches weren't all joined by saddles' own descents, so it may have a further hump. A doubt at one of them: The path's stretches weren't all joined by saddles' own descents, so it may have a further hump."}, "a typical energy of reaction": {"r²SCAN+rVV10": -1.28, "r²SCAN": -1.29, "rev-vdW-DF2": -1.23, "PBE0-D3(BJ)": -1.24, "note": "It's over 3 bonds. The potential found a path of this reaction's own at only 12 of 20 random bonds."}}, "methods_agree_on": {"the sign of the lowest energy of reaction": true, "the sign of a typical energy of reaction": true, "the order of the bonds' tops": true, "the order of their energies of reaction": true}, "bonds": [{"cell": 2, "atoms_M_and_X": [20, 85], "chosen_for": "being typical", "outcome": "The path has one saddle. The barrier counts from another minimum of the molecule's, which lies 0.24 eV under the path's start.", "over_the_free_gas_and_the_bare_film_eV": {"before the top": {"r²SCAN+rVV10": -0.61, "r²SCAN": -0.35, "rev-vdW-DF2": -0.6, "PBE0-D3(BJ)": -0.62}, "top": {"r²SCAN+rVV10": 1.41, "r²SCAN": 1.67, "rev-vdW-DF2": 1.4, "PBE0-D3(BJ)": 1.46}, "products": {"r²SCAN+rVV10": -1.32, "r²SCAN": -1.33, "rev-vdW-DF2": -1.27, "PBE0-D3(BJ)": -1.28}}, "barrier_eV": {"r²SCAN+rVV10": 2.02, "r²SCAN": 2.02, "rev-vdW-DF2": 2.0, "PBE0-D3(BJ)": 2.08}, "r²SCAN+rVV10": {"zero-point_energies_to_add_eV": {"before the top": 0.05, "top": 0.0, "products": 0.08}, "top's_imaginary_wavenumber_with_the_rest_of_the_film_held_per_cm": 383, "bare_film": {"M's_neighbours_Å": "C 1.84, C 1.86, C 1.87, C 1.88", "X's_neighbours_Å": "H 1.09, H 1.10, H 1.10, Si 1.87", "angles_at_X_from_M_degrees": [111, 111, 112], "distances_Å": {"M–X": 1.87}, "Bader_charges": {"M": 2.82, "X": -0.73}, "gap_at_Γ_eV": {"r²SCAN+rVV10": 3.89, "PBE0-D3(BJ)": 5.46}}, "before the top": {"distances_Å": {"M–X": 1.87, "M–Y": 5.62, "Y–H": 1.37, "X–H": 5.55}, "Bader_charges": {"M": 2.82, "X": -0.73, "Y": -0.5, "H": 0.4}, "Y's_neighbours_Å": "H 1.37", "gap_at_Γ_eV": {"r²SCAN+rVV10": 3.94, "PBE0-D3(BJ)": 5.51}}, "top": {"distances_Å": {"M–X": 2.15, "M–Y": 3.76, "Y–H": 1.86, "X–H": 1.24}, "Bader_charges": {"M": 2.74, "X": -0.64, "Y": -0.7, "H": 0.3}, "gap_at_Γ_eV": {"r²SCAN+rVV10": 3.84, "PBE0-D3(BJ)": 5.37}}, "products": {"distances_Å": {"M–Y": 2.1}, "Bader_charges": {"M": 2.82, "Y": -0.79}, "Y's_neighbours_Å": "Si 2.10", "gap_at_Γ_eV": {"r²SCAN+rVV10": 3.98, "PBE0-D3(BJ)": 5.55}}, "atoms_about_M_at_the_top_Å": "Si(M) 0.00 0.00 0.00; C -0.93 -0.85 -1.30; C 1.80 -0.30 0.03; C -0.55 -0.55 1.68; C(X) -0.54 2.08 0.09; H(H) 0.09 1.96 -0.97; H -1.51 1.65 0.38; H -0.25 -0.72 -2.16; H -1.64 -0.76 1.64; H 0.06 2.33 0.96; H 1.59 0.34 -2.48; Si 0.35 -2.23 1.92; H -0.83 3.04 -0.36; H -0.83 1.15 -3.18; H -0.70 1.91 3.03; H 2.61 2.52 -0.60; Cl(Y) 0.92 2.67 -2.48; H -2.04 2.08 -2.39; C -1.92 1.21 -3.05; H 1.15 4.51 -0.67; H -0.37 4.13 -4.57", "rates": {"25 °C": {"log10_prefactor_per_s": 13.3, "log10_rate_once_there_per_s": -20.9, "log10_rate_at_1_bar_per_s": -20.9, "its_range_over_the_methods": [-22.6, -20.5], "free_energy_of_reaction_eV": -1.24}, "400 °C": {"log10_prefactor_per_s": 13.1, "log10_rate_once_there_per_s": -2.0, "log10_rate_at_1_bar_per_s": -4.9, "its_range_over_the_methods": [-6.8, -4.8], "free_energy_of_reaction_eV": -1.21}, "900 °C": {"log10_prefactor_per_s": 13.1, "log10_rate_once_there_per_s": 4.4, "log10_rate_at_1_bar_per_s": -0.2, "its_range_over_the_methods": [-1.3, -0.1], "free_energy_of_reaction_eV": -1.15}}}, "doubts": ["Some of these results are doubtful; see the notes after them."], "notes_on_the_results": {"doubts": ["The path's stretches weren't all joined by saddles' own descents, so it may have a further hump."]}}, {"cell": 2, "atoms_M_and_X": [26, 84], "chosen_for": "being typical", "outcome": "The path has 2 saddles. The barrier counts from another minimum of the molecule's, which lies 0.23 eV under the path's start.", "over_the_free_gas_and_the_bare_film_eV": {"before the top": {"r²SCAN+rVV10": -0.61, "r²SCAN": -0.35, "rev-vdW-DF2": -0.6, "PBE0-D3(BJ)": -0.61}, "top": {"r²SCAN+rVV10": 0.99, "r²SCAN": 1.25, "rev-vdW-DF2": 0.93, "PBE0-D3(BJ)": 1.08}, "products": {"r²SCAN+rVV10": -1.22, "r²SCAN": -1.23, "rev-vdW-DF2": -1.17, "PBE0-D3(BJ)": -1.17}}, "barrier_eV": {"r²SCAN+rVV10": 1.6, "r²SCAN": 1.59, "rev-vdW-DF2": 1.53, "PBE0-D3(BJ)": 1.7}, "r²SCAN+rVV10": {"zero-point_energies_to_add_eV": {"before the top": 0.05, "top": 0.0, "products": 0.07}, "top's_imaginary_wavenumber_with_the_rest_of_the_film_held_per_cm": 327, "each_step's_start,_saddle_and_end_over_the_path's_start,_at_the_search's_settings,_eV": [[0.0, 1.37, 1.03], [1.27, 1.36, -1.03]], "bare_film": {"M's_neighbours_Å": "H 1.49, C 1.87, C 1.87, C 1.92", "X's_neighbours_Å": "H 1.09, H 1.09, H 1.10, Si 1.87", "angles_at_X_from_M_degrees": [105, 113, 114], "distances_Å": {"M–X": 1.87}, "Bader_charges": {"M": 2.74, "X": -0.72}, "gap_at_Γ_eV": {"r²SCAN+rVV10": 3.89, "PBE0-D3(BJ)": 5.46}}, "before the top": {"distances_Å": {"M–X": 1.87, "M–Y": 5.2, "Y–H": 1.37, "X–H": 5.12}, "Bader_charges": {"M": 2.74, "X": -0.73, "Y": -0.5, "H": 0.4}, "Y's_neighbours_Å": "H 1.37", "gap_at_Γ_eV": {"r²SCAN+rVV10": 3.94, "PBE0-D3(BJ)": 5.51}}, "top": {"distances_Å": {"M–X": 2.14, "M–Y": 3.86, "Y–H": 1.92, "X–H": 1.21}, "Bader_charges": {"M": 2.68, "X": -0.62, "Y": -0.74, "H": 0.3}, "gap_at_Γ_eV": {"r²SCAN+rVV10": 3.62, "PBE0-D3(BJ)": 5.13}}, "products": {"distances_Å": {"M–Y": 2.09}, "Bader_charges": {"M": 2.76, "Y": -0.78}, "Y's_neighbours_Å": "Si 2.09", "gap_at_Γ_eV": {"r²SCAN+rVV10": 3.9, "PBE0-D3(BJ)": 5.46}}, "atoms_about_M_at_the_top_Å": "Si(M) 0.00 0.00 0.00; H -1.11 -0.62 0.75; C 0.20 -0.60 -1.71; C 0.00 1.87 0.08; H 1.00 -0.07 1.81; C(X) 1.37 -0.99 1.31; H(H) 1.61 -1.46 0.22; H 0.42 -1.67 -1.72; H 0.87 -1.83 1.81; Si -1.72 2.16 -0.81; N -2.28 0.71 -1.61; H -1.97 0.40 2.20; H 2.43 -0.95 1.57; H 2.92 -0.01 -1.78; H -0.18 -3.55 0.05; H 3.44 1.03 0.82; Cl(Y) 2.50 -2.84 -0.79; H 3.92 -4.93 -2.35", "rates": {"25 °C": {"log10_prefactor_per_s": 13.4, "log10_rate_once_there_per_s": -13.6, "log10_rate_at_1_bar_per_s": -13.6, "its_range_over_the_methods": [-15.4, -12.4], "free_energy_of_reaction_eV": -1.14}, "400 °C": {"log10_prefactor_per_s": 13.3, "log10_rate_once_there_per_s": 1.3, "log10_rate_at_1_bar_per_s": -1.6, "its_range_over_the_methods": [-3.5, -1.2], "free_energy_of_reaction_eV": -1.11}, "900 °C": {"log10_prefactor_per_s": 13.2, "log10_rate_once_there_per_s": 6.4, "log10_rate_at_1_bar_per_s": 1.8, "its_range_over_the_methods": [0.7, 2.0], "free_energy_of_reaction_eV": -1.04}}}, "doubts": ["Some of these results are doubtful; see the notes after them."], "notes_on_the_results": {"doubts": ["The path's stretches weren't all joined by saddles' own descents, so it may have a further hump."]}}, {"cell": 3, "atoms_M_and_X": [15, 84], "chosen_for": "a low top and low products", "outcome": "The path has 2 saddles.", "over_the_free_gas_and_the_bare_film_eV": {"before the top": {"r²SCAN+rVV10": 0.04, "r²SCAN": 0.36, "rev-vdW-DF2": 0.08, "PBE0-D3(BJ)": 0.04}, "top": {"r²SCAN+rVV10": 0.76, "r²SCAN": 1.08, "rev-vdW-DF2": 0.76, "PBE0-D3(BJ)": 0.82}, "products": {"r²SCAN+rVV10": -1.34, "r²SCAN": -1.35, "rev-vdW-DF2": -1.27, "PBE0-D3(BJ)": -1.3}}, "barrier_eV": {"r²SCAN+rVV10": 0.72, "r²SCAN": 0.72, "rev-vdW-DF2": 0.68, "PBE0-D3(BJ)": 0.78}, "r²SCAN+rVV10": {"zero-point_energies_to_add_eV": {"before the top": 0.06, "top": 0.01, "products": 0.09}, "top's_imaginary_wavenumber_with_the_rest_of_the_film_held_per_cm": 495, "each_step's_start,_saddle_and_end_over_the_path's_start,_at_the_search's_settings,_eV": [[0.0, 0.72, 0.25], [0.25, 0.33, -1.06]], "bare_film": {"M's_neighbours_Å": "N 1.73, N 1.77, C 1.87, C 1.90", "X's_neighbours_Å": "H 1.10, H 1.10, H 1.10, Si 1.87", "angles_at_X_from_M_degrees": [110, 111, 113], "distances_Å": {"M–X": 1.87}, "Bader_charges": {"M": 2.95, "X": -0.74}, "gap_at_Γ_eV": {"r²SCAN+rVV10": 4.08, "PBE0-D3(BJ)": 5.67}}, "before the top": {"distances_Å": {"M–X": 1.89, "M–Y": 3.9, "Y–H": 1.29, "X–H": 2.03}, "Bader_charges": {"M": 2.94, "X": -0.77, "Y": -0.36, "H": 0.33}, "Y's_neighbours_Å": "H 1.29", "gap_at_Γ_eV": {"r²SCAN+rVV10": 4.11, "PBE0-D3(BJ)": 5.69}}, "top": {"distances_Å": {"M–X": 2.11, "M–Y": 3.53, "Y–H": 1.76, "X–H": 1.26}, "Bader_charges": {"M": 2.91, "X": -0.66, "Y": -0.68, "H": 0.32}, "gap_at_Γ_eV": {"r²SCAN+rVV10": 4.07, "PBE0-D3(BJ)": 5.66}}, "products": {"distances_Å": {"M–Y": 2.1}, "Bader_charges": {"M": 2.96, "Y": -0.79}, "Y's_neighbours_Å": "Si 2.10", "gap_at_Γ_eV": {"r²SCAN+rVV10": 4.09, "PBE0-D3(BJ)": 5.68}}, "atoms_about_M_at_the_top_Å": "Si(M) 0.00 0.00 0.00; N 0.72 1.52 -0.34; N -1.70 0.13 0.24; C 0.55 -1.37 -1.15; H(H) 0.58 -1.28 1.54; C(X) 0.76 -0.10 1.97; H 0.19 0.84 2.00; H 1.11 2.04 0.44; H 0.69 -0.84 -2.10; H 1.58 -1.63 -0.84; H 1.83 0.09 1.94; H -0.47 1.33 -2.43; Si -0.20 2.45 -1.49; Si -2.54 -1.37 0.59; H 0.49 -0.54 2.94; Cl(Y) 0.73 -3.02 1.66; H -1.60 -3.57 0.69; H 2.09 0.50 4.57; H -0.69 -5.07 0.71; H 2.06 -3.29 3.44; H -1.62 -4.07 2.85; H -0.18 -3.43 4.21", "rates": {"25 °C": {"log10_prefactor_per_s": 13.6, "log10_rate_once_there_per_s": 1.5, "log10_rate_at_1_bar_per_s": -7.4, "its_range_over_the_methods": [-12.8, -7.4], "free_energy_of_reaction_eV": -1.23}, "400 °C": {"log10_prefactor_per_s": 13.1, "log10_rate_once_there_per_s": 7.8, "log10_rate_at_1_bar_per_s": -0.2, "its_range_over_the_methods": [-2.6, -0.2], "free_energy_of_reaction_eV": -1.19}, "900 °C": {"log10_prefactor_per_s": 13.0, "log10_rate_once_there_per_s": 9.9, "log10_rate_at_1_bar_per_s": 2.5, "its_range_over_the_methods": [1.1, 2.5], "free_energy_of_reaction_eV": -1.1}}}}, {"cell": 3, "atoms_M_and_X": [20, 85], "chosen_for": "being typical", "outcome": "The path has 2 saddles. The barrier counts from another minimum of the molecule's, which lies 0.07 eV under the path's start. That minimum was found close by in another search, which may not be among these runs.", "over_the_free_gas_and_the_bare_film_eV": {"before the top": {"r²SCAN+rVV10": -0.3, "r²SCAN": -0.03, "rev-vdW-DF2": -0.26, "PBE0-D3(BJ)": -0.34}, "top": {"r²SCAN+rVV10": 1.15, "r²SCAN": 1.45, "rev-vdW-DF2": 1.15, "PBE0-D3(BJ)": 1.25}, "products": {"r²SCAN+rVV10": -1.3, "r²SCAN": -1.31, "rev-vdW-DF2": -1.24, "PBE0-D3(BJ)": -1.25}}, "barrier_eV": {"r²SCAN+rVV10": 1.46, "r²SCAN": 1.48, "rev-vdW-DF2": 1.41, "PBE0-D3(BJ)": 1.59}, "r²SCAN+rVV10": {"zero-point_energies_to_add_eV": {"before the top": 0.05, "top": 0.04, "products": 0.08}, "top's_imaginary_wavenumber_with_the_rest_of_the_film_held_per_cm": 183, "each_step's_start,_saddle_and_end_over_the_path's_start,_at_the_search's_settings,_eV": [[0.0, 1.39, 1.33], [1.23, 1.34, -0.82]], "bare_film": {"M's_neighbours_Å": "N 1.73, N 1.74, C 1.86, C 1.88", "X's_neighbours_Å": "H 1.10, H 1.10, H 1.10, Si 1.86", "angles_at_X_from_M_degrees": [110, 110, 113], "distances_Å": {"M–X": 1.86}, "Bader_charges": {"M": 2.97, "X": -0.7}, "gap_at_Γ_eV": {"r²SCAN+rVV10": 4.08, "PBE0-D3(BJ)": 5.67}}, "before the top": {"distances_Å": {"M–X": 1.86, "M–Y": 4.69, "Y–H": 1.36, "X–H": 4.05}, "Bader_charges": {"M": 2.97, "X": -0.73, "Y": -0.49, "H": 0.39}, "Y's_neighbours_Å": "H 1.36", "gap_at_Γ_eV": {"r²SCAN+rVV10": 4.07, "PBE0-D3(BJ)": 5.66}}, "top": {"distances_Å": {"M–X": 2.2, "M–Y": 3.86, "Y–H": 1.97, "X–H": 1.19}, "Bader_charges": {"M": 2.92, "X": -0.51, "Y": -0.75, "H": 0.26}, "gap_at_Γ_eV": {"r²SCAN+rVV10": 3.97, "PBE0-D3(BJ)": 5.56}}, "products": {"distances_Å": {"M–Y": 2.09}, "Bader_charges": {"M": 2.98, "Y": -0.79}, "Y's_neighbours_Å": "Si 2.09", "gap_at_Γ_eV": {"r²SCAN+rVV10": 4.07, "PBE0-D3(BJ)": 5.65}}, "atoms_about_M_at_the_top_Å": "Si(M) 0.00 0.00 0.00; N 0.80 -0.93 1.14; N -0.17 -0.89 -1.43; C 0.62 1.74 -0.01; H(H) -1.63 0.33 1.35; C(X) -2.16 0.31 0.29; H -1.92 0.90 -0.61; H -0.35 -0.40 -2.31; H 0.04 2.34 0.71; H 0.51 2.21 -1.00; H -2.53 -0.68 0.03; Si 1.35 -0.04 2.58; H 0.48 1.12 2.81; H -2.96 0.89 0.75; Cl(Y) -1.97 0.45 3.28; H -4.18 0.36 -1.83; H -4.63 -0.41 1.19; H -2.42 -2.43 3.39; H -3.91 -0.88 4.54", "rates": {"25 °C": {"log10_prefactor_per_s": 12.8, "log10_rate_once_there_per_s": -11.8, "log10_rate_at_1_bar_per_s": -14.5, "its_range_over_the_methods": [-19.5, -14.5], "free_energy_of_reaction_eV": -1.2}, "400 °C": {"log10_prefactor_per_s": 12.9, "log10_rate_once_there_per_s": 2.1, "log10_rate_at_1_bar_per_s": -3.3, "its_range_over_the_methods": [-5.5, -3.2], "free_energy_of_reaction_eV": -1.16}, "900 °C": {"log10_prefactor_per_s": 13.0, "log10_rate_once_there_per_s": 6.7, "log10_rate_at_1_bar_per_s": 0.7, "its_range_over_the_methods": [-0.5, 0.7], "free_energy_of_reaction_eV": -1.08}}}, "doubts": ["Some of these results are doubtful; see the notes after them."], "notes_on_the_results": {"doubts": ["The path's stretches weren't all joined by saddles' own descents, so it may have a further hump."]}}, {"cell": 4, "atoms_M_and_X": [18, 86], "chosen_for": "a low top", "outcome": "The path has 2 saddles. The barrier counts from another minimum of the molecule's, which lies 0.11 eV under the path's start. That minimum was found close by in another search, which may not be among these runs.", "over_the_free_gas_and_the_bare_film_eV": {"before the top": {"r²SCAN+rVV10": -0.39, "r²SCAN": -0.12, "rev-vdW-DF2": -0.35, "PBE0-D3(BJ)": -0.39}, "top": {"r²SCAN+rVV10": 0.57, "r²SCAN": 0.84, "rev-vdW-DF2": 0.58, "PBE0-D3(BJ)": 0.67}, "products": {"r²SCAN+rVV10": -1.32, "r²SCAN": -1.33, "rev-vdW-DF2": -1.25, "PBE0-D3(BJ)": -1.28}}, "barrier_eV": {"r²SCAN+rVV10": 0.96, "r²SCAN": 0.96, "rev-vdW-DF2": 0.93, "PBE0-D3(BJ)": 1.06}, "r²SCAN+rVV10": {"zero-point_energies_to_add_eV": {"before the top": 0.05, "top": -0.01, "products": 0.08}, "top's_imaginary_wavenumber_with_the_rest_of_the_film_held_per_cm": 664, "each_step's_start,_saddle_and_end_over_the_path's_start,_at_the_search's_settings,_eV": [[0.0, 0.86, 0.04], [0.03, 0.61, -0.84]], "bare_film": {"M's_neighbours_Å": "N 1.74, C 1.87, C 1.88, C 1.89", "X's_neighbours_Å": "H 1.10, H 1.10, H 1.10, Si 1.87", "angles_at_X_from_M_degrees": [111, 111, 112], "distances_Å": {"M–X": 1.87}, "Bader_charges": {"M": 2.88, "X": -0.7}, "gap_at_Γ_eV": {"r²SCAN+rVV10": 3.81, "PBE0-D3(BJ)": 5.39}}, "before the top": {"distances_Å": {"M–X": 1.87, "M–Y": 4.25, "Y–H": 1.33, "X–H": 4.66}, "Bader_charges": {"M": 2.88, "X": -0.71, "Y": -0.4, "H": 0.33}, "Y's_neighbours_Å": "H 1.33", "gap_at_Γ_eV": {"r²SCAN+rVV10": 3.74, "PBE0-D3(BJ)": 5.31}}, "top": {"distances_Å": {"M–X": 2.09, "M–Y": 3.62, "Y–H": 1.73, "X–H": 1.3}, "Bader_charges": {"M": 2.84, "X": -0.68, "Y": -0.68, "H": 0.34}, "gap_at_Γ_eV": {"r²SCAN+rVV10": 3.8, "PBE0-D3(BJ)": 5.38}}, "products": {"distances_Å": {"M–Y": 2.1}, "Bader_charges": {"M": 2.89, "Y": -0.78}, "Y's_neighbours_Å": "Si 2.10", "gap_at_Γ_eV": {"r²SCAN+rVV10": 3.79, "PBE0-D3(BJ)": 5.37}}, "atoms_about_M_at_the_top_Å": "Si(M) 0.00 0.00 0.00; N -0.88 0.57 1.35; C 1.21 1.16 -0.75; C 0.55 -1.77 0.20; C(X) -1.68 -0.17 -1.24; H(H) -0.69 -0.19 -2.08; H -2.03 -0.87 -0.46; H -1.82 0.17 1.36; H 1.29 0.85 -1.80; H 2.19 0.92 -0.31; H -0.27 -2.31 0.69; H 0.65 -2.19 -0.81; H -2.13 0.81 -1.12; H 2.05 0.53 1.64; H -2.15 -0.64 -2.12; Cl(Y) 0.10 -0.19 -3.61; H 2.41 -0.50 -4.49; H 2.18 1.39 -4.42; H 0.03 2.46 -4.77", "rates": {"25 °C": {"log10_prefactor_per_s": 13.5, "log10_rate_once_there_per_s": -2.7, "log10_rate_at_1_bar_per_s": -3.9, "its_range_over_the_methods": [-8.4, -3.9], "free_energy_of_reaction_eV": -1.21}, "400 °C": {"log10_prefactor_per_s": 13.0, "log10_rate_once_there_per_s": 5.8, "log10_rate_at_1_bar_per_s": 1.5, "its_range_over_the_methods": [-0.5, 1.5], "free_energy_of_reaction_eV": -1.17}, "900 °C": {"log10_prefactor_per_s": 12.9, "log10_rate_once_there_per_s": 8.7, "log10_rate_at_1_bar_per_s": 3.4, "its_range_over_the_methods": [2.3, 3.4], "free_energy_of_reaction_eV": -1.08}}}, "doubts": ["Some of these results are doubtful; see the notes after them."], "notes_on_the_results": {"doubts": ["The path's stretches weren't all joined by saddles' own descents, so it may have a further hump."]}}], "run_times": ["r²SCAN+rVV10 relaxation of the film alone, in VASP, 5 runs (140 atoms): 214 to 271 s each on 16 vCPUs (AMD EPYC, Intel Xeon).", "a search for the reaction's paths with the learned potential PET-MAD and D3(BJ), 5 runs (142 atoms): 5,050 to 6,112 s each on 8 vCPUs (AMD EPYC).", "r²SCAN+rVV10 search for the saddle and its two sides, in VASP, with the learned potential PET-MAD choosing the steps, 5 runs (142 atoms): 3,630 to 15,174 s each on 16 vCPUs (AMD EPYC, Intel Xeon).", "r²SCAN+rVV10 relaxation of the products, in VASP, with the learned potential PET-MAD choosing the steps, 10 runs (137 atoms): 167 to 492 s each on 16 vCPUs (AMD EPYC, Intel Xeon).", "single points in r²SCAN+rVV10, then rev-vdW-DF2, then r²SCAN, then PBE0-D3(BJ), in VASP, 20 runs (2 to 142 atoms): 166 to 1,373 s each on 16 vCPUs (AMD EPYC, Intel Xeon).", "r²SCAN+rVV10 vibrations of the reacting atoms, by finite differences, in VASP, 20 runs (137 to 142 atoms): 506 to 2,846 s each on 16 vCPUs (AMD EPYC, Intel Xeon).", "r²SCAN+rVV10 single points with no spin, opposed spins and as a triplet, in VASP, 10 runs (137 to 142 atoms): 353 to 1,235 s each on 16 vCPUs (AMD EPYC, Intel Xeon).", "r²SCAN+rVV10 relaxation of the film once the gas is taken out, in VASP, with the learned potential PET-MAD choosing the steps, 5 runs (140 atoms): 150 to 297 s each on 16 vCPUs (AMD EPYC, Intel Xeon).", "r²SCAN+rVV10 relaxation and vibrations of the free gas, in VASP, 2 runs (2 to 5 atoms): 303 to 632 s each on 16 vCPUs (Intel Xeon)."]}